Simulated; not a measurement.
{"formula": "CsGa7", "space_group": "R-3m", "property": "electron–phonon coupling and superconductivity", "method": {"name": "Harmonic phonons and their coupling to the electrons by linear response in r²SCAN, without spin–orbit coupling, and then the isotropic Eliashberg equations, with an assumed μ* of 0.13, the conventional value (arXiv:cond-mat/9604124), which we take at the phonons' root mean square energy", "program": "dft", "known_error": "In our tests on 39 superconductors it gave 0.3 to 5.5 times the measured transition temperature, and typically 1.3 times, on 20 its λ was typically 1.5 times the value inferred from experiment, and a few metals that hardly superconduct, or don't, got transitions of up to 12 K."}, "notes": ["The mesh of phonons stands for a supercell 12 Å wide. The electrons' smearing of 0.4 eV, with which the phonons were calculated, can hide a weak charge-density wave. For the sums over the Fermi surface, the phonons and their coupling were interpolated onto a much denser mesh.", "Our own script gets the gap at 0 K, which is Δ and not 2Δ, from the isotropic transition by Mitrović's fit, the coherence length from that gap, and the penetration depth from λ and the plasma energy, as means over directions for a crystal without defects."], "caution": "Some of these results are doubtful; see the notes after them.", "structure": {"cell": {"a": 6.644, "c": 28.889}, "sites": [["Cs", "6c", 0, 0, 0.1936], ["Ga", "6c", 0, 0, 0.4549], ["Ga", "18h", 0.1329, 0.8671, 0.6848], ["Ga", "18h", 0.1396, 0.8604, 0.0752]], "relaxed_in": "r²SCAN", "starting_structure": "a measured one from the Crystallography Open Database"}, "values": {"electron_phonon_coupling_lambda": 0.59, "lambda_by_the_element_that_moves": {"Cs": 0.11, "Ga": 0.48}, "three_lowest_branches_share_of_lambda_percent": 26, "most_strongly_coupled_share_of_the_zone_that_gives_half_of_lambda_percent": 38, "superconducting_temperature_K": 1.5, "superconducting_temperature_at_other_mu_star_K": {"0.10": 2.2, "0.16": 0.9}, "superconducting_temperature_anisotropic_K": 1.7, "superconducting_temperature_by_mcmillans_formula_K": 1.7, "superconducting_temperature_by_allen_and_dynes_formula_K": 1.8, "superconducting_gap_meV": 0.22, "gap_spread_percent": 55, "london_penetration_depth_nm": 97, "coherence_length_nm": 310, "sommerfeld_coefficient_with_phonon_enhancement_mJ_per_K2_per_mol_of_formula_units": 6.3, "states_of_both_spins_at_fermi_level_per_eV_per_atom": 0.21, "plasma_energy_eV": 2.6, "root_mean_square_fermi_speed_1e6_m_per_s": 0.53, "coupling_weighted_logarithmic_mean_phonon_energy_meV": 9.7, "coupling_weighted_root_mean_square_phonon_energy_meV": 14, "lambda_times_mean_square_phonon_energy_meV2": 120, "phonon_energy_below_which_half_of_lambda_lies_meV": 8.8, "highest_phonon_energy_meV": 31}, "ground_state": {"method": "r²SCAN", "program": "dft", "energy_above_hull_meV_per_atom": 0, "magnetic_order": "none"}, "notes_on_the_results": {"notes": ["The anisotropic transition temperature is from equations that let the gap vary over the Fermi surface, and follow the density of states away from the Fermi level. At a quarter of that temperature, the middle 90% of the states at the Fermi level have gaps of 0.20 to 0.33 meV, a spread of 55% of their mean.", "With an eighth of the points on the mesh for the Fermi surface, λ comes out 2% higher, and the transition within 0.1 K. The full mesh's density of states is within 3% of the converged one. The phonons' own mesh wasn't refined. At q = (0, 0, 1.5) and q = (0.5, 0, 0.5) in the reciprocal axes of the cell that is given, where a distortion would double the primitive cell, the phonons are merely interpolated, so an instability there could be missed."]}, "run_times": {"this_property": ["r²SCAN single point (16 atoms, 36 k-points): 7 s on 4 vCPUs (AMD EPYC).", "r²SCAN single point (16 atoms, 256 k-points): 15 s on 16 vCPUs (Intel Xeon).", "r²SCAN relaxation, 2 runs (16 atoms, 5 steps): 7 s (108 k-points) and 12 s (256 k-points) on 16 vCPUs (AMD EPYC).", "r²SCAN DFPT electron–phonon coupling with its ground state, Boltzmann resistivity and Eliashberg equations (16 atoms, 108 k-points, 4-point q-mesh, 2,048-point fine k- and q-mesh): 65 min on 60 vCPUs (Intel Xeon).", "Together these used 65 vCPU-hours."]}}